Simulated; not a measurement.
{"formula": "AuIrTe4", "space_group": "P2/m", "property": "Mössbauer parameters", "of": {"nucleus": "193Ir"}, "method": {"name": "r²SCAN+rVV10", "program": "dft", "known_error": "These runs use's own PAW data, which differ from the ground state's."}, "notes": ["Spin–orbit coupling is left out, which can move the gradients at and beside Au, Ir and Te. In our tests it moved some heavy elements' by next to nothing, and Bi's in Bi₂Se₃ by over half."], "structure": {"cell": {"a": 5.297, "b": 4.031, "c": 7.455, "beta": 90.96}, "sites": [["Au", "1a", 0, 0, 0], ["Ir", "1f", 0, 0.5, 0.5], ["Te", "2m", 0.2834, 0, 0.3812], ["Te", "2n", 0.2254, 0.5, 0.821]], "relaxed_in": "r²SCAN+rVV10", "starting_structure": "a calculated one from the Alexandria database"}, "values": {"sites": {"Ir": {"isomer_shift_mm_per_s": -0.71, "quadrupole_splitting_mm_per_s": 1.22, "Vzz_1e21_V_per_m2": 7.77, "asymmetry": 0.3, "Vzz_axis": "at 57° to its shortest bond (to Te)"}}}, "ground_state": {"method": "r²SCAN+rVV10", "program": "dft", "energy_above_hull_meV_per_atom": 0, "magnetic_order": "none"}, "notes_on_the_results": {"notes": ["The parameters are for atoms at rest. Velocities are for the γ ray of 73 keV. The splitting has the sign of eQVzz, for the ground level's tabulated quadrupole moment Q of +751 mb (Stone, IAEA, INDC(NDS)-0833, 2021).", "By Löwdin's projections in the DFT code, Ir's d orbitals hold 8.11 electrons, and dxy + dx²−y² − (dxz + dyz)/2 − dz² is +0.01, with z along the axis of Vzz. These counts move charge from anions to cations, so they compare only between sites with like neighbours, and to about 0.03 electron. A positive imbalance makes Vzz more positive, but uneven p orbitals, which aren't counted, often outweigh it.", "The isomer shift is against Ir metal, from the density at the nucleus by a straight line that is fitted to the measured shifts of 7 sites. So few sites make the known error itself unsure, and five of them are complex ions, which we calculated in salts of our own choice.", "The remaining notes are on the crystal's structure and ground state.", "Spin–orbit coupling takes the ground state's density of states at the Fermi level from 0.14 to 0.17 per eV per atom."]}, "run_times": {"this_property": ["r²SCAN+rVV10 single point with electric field gradients (6 atoms, 2,464 k-points): 68 s on 16 vCPUs (Intel Xeon).", "r²SCAN+rVV10 single point with electric field gradients on a coarser k-mesh as a check (6 atoms, 1,120 k-points): 86 s on 4 vCPUs (Intel Xeon).", "r²SCAN+rVV10 single point (6 atoms, 540 k-points): 12 s on 16 vCPUs (AMD EPYC).", "Together these used 27 vCPU-minutes."]}}